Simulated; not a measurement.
{"material": "amorphous In₈₅Sn₈Al₇ oxide", "nominal_atomic_percent": {"Al": 2.76, "In": 33.46, "O": 60.63, "Sn": 3.15}, "how_its_cells_were_made": "The learned potential PET-MAD-S 1.6 cooled 6 melts of about 100 atoms (starting temperature 3200 to 3700 K) at 71 to 740 K/ps, with its pressure corrected to DFT's, to 45% of their starting temperature, and then to 300 K in a few ps. VASP, in r²SCAN+rVV10 without spin, then relaxed each glass's atoms and volume at 0 K. Springs kept the hot anions from pairing. So fast a quench leaves more disorder than a real glass has, and the composition may really crystallise or unmix.", "cell": "Number 6 of 6. One cell's values scatter about the glass's.", "atoms_in_the_cell": {"Al": 2, "In": 34, "O": 62, "Sn": 4}, "structure": {"method": "A learned potential's quench, last relaxed in r²SCAN+rVV10 by our DFT code.", "cubic_cell_side_angstrom": 10.954, "positions_angstrom": {"Al": [[0.82, 0.95, 4.38], [6.98, 1.86, 1.0]], "In": [[10.38, 8.75, 8.2], [9.75, 8.99, 4.7], [4.7, 1.12, 9.36], [10.22, 5.43, 8.08], [8.7, 2.9, 3.51], [3.12, 5.89, 2.48], [9.81, 2.85, 6.34], [2.3, 7.36, 6.24], [9.79, 0.31, 1.89], [4.82, 4.04, 10.82], [10.1, 7.78, 0.99], [7.48, 3.36, 8.66], [2.46, 3.97, 5.57], [5.17, 7.86, 4.59], [4.17, 10.44, 1.67], [2.02, 3.74, 8.66], [4.74, 9.18, 8.14], [1.72, 9.71, 10.52], [10.75, 6.14, 4.07], [4.16, 10.82, 5.54], [1.95, 1.71, 0.27], [1.68, 9.05, 3.48], [7.73, 5.86, 5.5], [7.89, 10.83, 7.42], [10.1, 0.99, 9.62], [1.69, 0.82, 7.41], [7.02, 8.6, 2.19], [6.88, 0.24, 4.28], [7.47, 10.24, 10.63], [6.66, 4.99, 2.29], [3.97, 2.64, 3.01], [4.96, 5.61, 7.76], [5.94, 3.16, 5.45], [4.59, 7.47, 10.93]], "O": [[10.9, 10.46, 3.61], [6.17, 10.53, 8.96], [3.16, 8.32, 9.48], [6.9, 8.16, 0.0], [9.4, 9.67, 6.59], [8.53, 4.5, 6.98], [3.0, 1.16, 2.02], [3.74, 0.11, 7.67], [2.85, 2.6, 7.08], [0.16, 1.27, 6.01], [3.43, 2.73, 10.03], [0.89, 7.09, 7.91], [8.25, 3.74, 1.49], [5.69, 3.06, 1.7], [8.95, 7.09, 8.41], [9.27, 4.0, 9.52], [3.38, 0.04, 10.56], [3.47, 5.34, 9.38], [5.01, 8.54, 1.65], [7.91, 9.46, 3.86], [1.89, 2.47, 4.14], [5.75, 3.64, 7.42], [7.92, 1.94, 5.36], [5.04, 5.69, 1.16], [8.55, 1.18, 0.17], [5.1, 1.51, 4.5], [6.25, 2.4, 10.16], [3.24, 7.41, 3.91], [0.29, 2.95, 0.84], [0.35, 8.07, 10.32], [8.83, 9.45, 1.23], [10.71, 7.88, 2.89], [2.7, 3.94, 1.82], [7.2, 4.3, 4.18], [0.96, 1.95, 9.17], [8.86, 6.25, 0.27], [5.63, 7.38, 8.87], [10.6, 1.88, 3.14], [8.99, 10.1, 9.19], [2.28, 9.42, 1.6], [10.15, 4.07, 4.46], [3.13, 5.58, 6.74], [5.09, 9.87, 3.82], [6.75, 6.85, 3.35], [10.76, 5.25, 2.01], [4.32, 4.18, 4.4], [3.96, 8.65, 6.29], [0.31, 0.21, 0.33], [9.37, 6.96, 5.32], [2.2, 10.77, 4.87], [8.78, 1.72, 8.02], [0.79, 8.1, 5.16], [2.62, 6.79, 0.67], [7.8, 1.24, 2.61], [1.63, 5.19, 3.99], [5.94, 6.58, 6.12], [6.26, 10.48, 6.22], [0.85, 10.24, 8.57], [0.53, 4.14, 7.04], [0.63, 5.1, 9.85], [6.48, 5.06, 9.62], [6.05, 0.26, 0.93]], "Sn": [[1.86, 6.69, 9.77], [9.9, 4.42, 0.37], [7.52, 6.76, 9.72], [0.83, 3.59, 2.76]]}}, "density": {"method": "The volume that VASP's r²SCAN+rVV10 gave after the learned potential's quench.", "known_error": "It was 4% from the measured density (root mean square) in 45 oxide glasses and dense films.", "g_per_cm3": 6.85}, "thermal_conductivity": {"method": "Calculated by the harmonic theory of Allen and Feldman, in r²SCAN+rVV10 without spin, by our plane-wave PAW DFT code. That relaxed the cell's atoms again at its volume, to 0.003 eV/Å, and found its force constants by perturbation theory, at 500 eV and Γ. They were interpolated to 4×4×4 wavevectors, with the long-ranged forces of the Born charges. A mode's diffusivity sums its couplings to the others by the heat flux, and we gave that sum's delta function a Gaussian's standard deviation of 1 meV, which is four spacings of the lower half of the modes. The modes have Bose–Einstein statistics, and the structure is frozen at every temperature. Anharmonicity, the long free paths of sound waves, any electrons' heat and a film's interfaces are left out.", "known_error": "It usually reads low, and it failed its check on films. For about 55 bulk oxide glasses at room temperature, it gave a median 0.8 of the measured value, and 0.65 to 1.1 for eight in ten. About a quarter of those were measured as diffusivities, which we multiplied by our own heat capacities. For 19 oxide and nitride films the median was 0.8 too, but that range was 0.5 to 1.6, and it predicted the changes between one laboratory's films no better than assuming none. In–Zn and In–Ga–Zn oxides read 0.45 to 0.75, and no oxide of Hf or Zr could be checked. Other temperatures are nearly unchecked, and the cold values can be much lower still, as Si₃N₄'s was at 100 K.", "cautions": ["Some of these results are doubtful; see the notes after them."], "at_300_k_w_per_m_k": 0.82, "along_x_y_and_z_at_300_k_w_per_m_k": [0.819, 0.861, 0.78], "by_temperature_w_per_m_k": {"100 K": 0.455, "150 K": 0.602, "200 K": 0.703, "250 K": 0.773, "300 K": 0.82, "400 K": 0.877, "500 K": 0.907, "600 K": 0.925}, "notes_on_the_results": {"cautions": ["In this cell, the Bragg reflections are near or over our limit for a glass, so there may be some crystalline order."]}}, "dielectric_response": {"method": "Perturbation theory in r²SCAN+rVV10 by our DFT code, on a shifted 2×2×2 mesh, with the ions' part from the harmonic modes at Γ. One soft mode can dominate that part in a cell.", "known_error": "These weren't themselves checked against measurements. In 356 oxide cells both constants were a median 2% above those of a method in VASP, whose static constant erred by about 25% against measured oxides. That one was 1.6 to 1.8 times too high for five of nine films with much La or Zr, and only 0.4 to 0.6 of the four highest measured constants, those of Nb₂O₅, SrTa₂O₆, LaLuO₃ and a bismuth borate.", "electronic_dielectric_constant": 4.52, "static_dielectric_constant": 17.3, "mean_born_charges_e": {"Al": 3.06, "In": 3.29, "O": -2.16, "Sn": 4.02}}, "notes_on_the_results": {"remarks": ["2 of the 6 melts showed Bragg peaks at first, and ended amorphous only when cooled again, faster."]}, "run_times": ["r²SCAN+rVV10 relaxation, perturbation theory with a field and Allen–Feldman sums in our DFT code (102 atoms): 830 s on 16 vCPUs (AMD EPYC)."]}